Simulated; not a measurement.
{"formula": "Ba2Zn2Sb3", "space_group": "C2/m", "property": "orbital make-up of the electronic states", "method": {"name": "r²SCAN+rVV10, with Löwdin's projections of the states", "program": "our DFT code", "known_error": "In our tests on 61 crystals, our DFT code and VASP agreed within 0.05 eV on a centre and 1 point on a share nine times in ten, but another choice of orbitals often changes a share by 10 to 60% of itself, and typically moves a centre by 0.1 eV, or by 0.3 for an early metal's d and 0.7 for a metal's p."}, "notes": ["Our DFT code projects the states on free atoms' orbitals, made orthogonal by Löwdin's method, and our own script averages over energy, so counts and shares are approximate.", "A shell's centre is the mean energy of the middle 80% of its filled states, over all its element's atoms, and its marks are the means around their 10% and 90% points. Its count includes its share of the bonds, so a formally empty shell has one too.", "In our tests against measurement (in arXiv:1505.05245 and arXiv:2007.11150), r²SCAN put the d states of Zn and Cd 1.6 to 3.2 eV too high.", "Energies are from the Fermi level, and states are counted down to −17 eV. A shell may have gaps between its marks, so its centre is a mean and needn't be a level. Weight in a distant band can pull a mark far out, and the centre too.", "Densities of states are of both spins, and are converged to about 5%, except beside narrow peaks and in dips. Those at the Fermi level are averaged over about 0.1 eV, so beside a steep edge they take in its tail.", "The rest of the states lies in shells that aren't named, such as most elements' outer s, or in no orbital, as between the atoms. Most metals' empty p shells aren't projected on, so their neighbours' counts and shares take in part of that weight.", "The empty d shell of Ba is projected on for the shares, and not for the counts.", "The d shell of Ba is wide enough to take in part of the neighbours' states, so its weight at the Fermi level can be too high.", "These states are calculated without spin–orbit coupling, which would split Ba 5p and Sb 5p."], "caution": "The crystal's structure or ground state is in some doubt; see the notes after the results.", "structure": {"cell": {"a": 17.961, "b": 4.674, "c": 13.042, "beta": 126.85}, "sites": [["Ba", "4i", 0.103, 0, 0.4417], ["Ba", "4i", 0.2388, 0, 0.8443], ["Zn", "4i", 0.0872, 0, 0.1427], ["Zn", "4i", 0.4621, 0, 0.193], ["Sb", "4i", 0.0996, 0, 0.9449], ["Sb", "4i", 0.3552, 0, 0.7163], ["Sb", "4i", 0.4219, 0, 0.3692]], "relaxed_in": "r²SCAN+rVV10", "starting_structure": "a calculated one, made by putting other elements into a structure from the Materials Project or the Crystallography Open Database and relaxing it with the learned potential PET-OMat"}, "values": {"filled_shells": {"Ba 5p": {"electrons_per_atom": 6.0, "centre_eV": -13.98, "lower_mark_eV": -14.2, "upper_mark_eV": -13.5}, "Zn 3d": {"electrons_per_atom": 10.0, "centre_eV": -7.62, "lower_mark_eV": -7.8, "upper_mark_eV": -7.4}, "Sb 5s": {"electrons_per_atom": 1.8, "centre_eV": -9.36, "lower_mark_eV": -10.6, "upper_mark_eV": -6.0}, "Sb 5p": {"electrons_per_atom": 4.6, "centre_eV": -2.42, "lower_mark_eV": -5.3, "upper_mark_eV": -1.0}}, "states_at_the_fermi_level_per_eV_per_atom": 0.022, "mean_states_per_eV_per_atom_in_ranges_from_the_fermi_level": {"−1.5 to 0 eV": 0.4, "−0.3 to 0 eV": 0.036, "0 to 0.3 eV": 0.052, "0 to 1.5 eV": 0.32}, "shares_at_the_fermi_level_percent": {"Sb 5p": 53, "Ba 5d": 26, "Sb 5s": 3, "Zn 3d": 1, "the rest": 17}, "states_at_the_fermi_level_per_eV_per_atom_of_its_element": {"Ba 5d": 0.021, "Zn 3d": 0.001, "Sb 5s": 0.001, "Sb 5p": 0.028}}, "ground_state": {"method": "r²SCAN+rVV10", "program": "our DFT code", "energy_above_hull_meV_per_atom": 20, "magnetic_order": "none"}, "notes_on_the_results": {"notes": ["Within 1.5 eV of the Fermi level the density of states, per eV and atom and averaged over about 0.1 eV, is highest (0.89) at −1.30 eV. It stays above half of that from −2.83 to −0.83 eV, which reaches beyond those 1.5 eV. Within 1.5 eV of the Fermi level it is lowest (0.020) at −0.05 eV.", "The remaining notes are on the crystal's structure and ground state.", "The ground state's bands, in r²SCAN+rVV10, touch or overlap only slightly, and that functional can close a real gap."]}, "run_times": {"this_property": ["Our DFT code, r²SCAN+rVV10 single point with density of states, 2 runs (14 atoms, 8×8×8 k-mesh, 15×15×15 k-mesh for the density of states): 4.5 min each on 16 vCPUs (AMD EPYC).", "Of these, the runs added for the analysis of the shells (methods run: r²SCAN+rVV10) used 71 vCPU-minutes.", "Of these, the runs added for the analysis of the Fermi level (methods run: r²SCAN+rVV10) used 73 vCPU-minutes.", "A calculation may also rest on runs that weren't added for it."]}}